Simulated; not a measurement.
{"formula": "Ba2Au2BiSb", "space_group": "P-6m2", "property": "plasma frequency and Fermi velocity", "method": {"name": "r²SCAN+rVV10", "program": "The DFT code and BoltzTraP2 26.3.1", "known_error": "In our tests on 28 metals, its plasma frequencies missed the measured ones by 13% in the median and were mostly too high, most of all in the magnets Fe and FeSn, at 1.7 and 2.6 times the measured."}, "caution": "Some of these results are doubtful; see the notes after them.", "values": {"plasma_frequency_eV": null, "rms_fermi_velocity_1e5_m_per_s": null, "resistivity_times_mean_free_path_1e-16_ohm_m2": null}, "structure": {"cell": {"a": 4.844, "c": 9.289}, "sites": [["Ba", "2g", 0, 0, 0.2462], ["Au", "1c", "1/3", "2/3", 0], ["Au", "1f", "2/3", "1/3", 0.5], ["Bi", "1d", "1/3", "2/3", 0.5], ["Sb", "1e", "2/3", "1/3", 0]], "relaxed_in": "r²SCAN+rVV10", "starting_structure": "a calculated one from the Open Quantum Materials Database"}, "ground_state": {"method": "r²SCAN+rVV10", "program": "dft", "energy_above_hull_meV_per_atom": 5, "magnetic_order": "none"}, "notes_on_the_results": {"notes": ["The sums over the Fermi surface are at 300 K, without spin–orbit coupling. The plasma frequency is Drude's, unscreened. All electrons are taken to have one mean free path λ, which isn't calculated. Correlations that make electrons heavier are left out. The figures below failed a check, so they are only a guide, and aren't given as values.", "The plasma frequency is 1.37 eV in the ab plane and 0.40 along c, with a root mean square of 1.15. The root-mean-square velocity is 6.59 × 10⁵ m/s. On their own k-mesh, these sums have 0.036 states per eV and atom at the Fermi level.", "The resistivity times λ is 196 × 10⁻¹⁶ Ω m² in the ab plane and 1200 along c, with a harmonic mean of 272. A product of over 999 isn't given as a value, since it is only rough, and the k-mesh's noise can make it far too low.", "These figures aren't quite converged: between the two densest k-meshes that were used, the lowest, the middle and the highest plasma frequency differ by 0.01, 0.06 and 0.06 eV, and their root mean square by 4%.", "These figures fail our check of the slopes at some points, where the interpolated ones are about 7% too shallow.", "The remaining notes are on the crystal's structure and ground state.", "The ground state's bands, in r²SCAN+rVV10, touch or overlap only slightly, and that functional can close a real gap."]}, "run_times": {"this_property": ["r²SCAN+rVV10 single point with band energies, 2 runs (6 atoms, 196 k-points): 17 s (bands at 42 k-points) and 32 s (bands at 96 k-points) on 4 vCPUs (AMD EPYC).", "r²SCAN+rVV10 single point with band energies, 17 runs (6 atoms, 196 k-points): from 12 s (bands at 240 k-points) to 75 s (bands at 2,032 k-points) on 16 vCPUs (AMD EPYC), summing to 9.8 min.", "BoltzTraP2, band interpolation and Boltzmann transport, 5 runs (6 atoms, 5 bands): from 3 s (42 irreducible k-points) to 22 s (1,540 irreducible k-points) on 4 vCPUs (AMD EPYC), summing to 35 s.", "BoltzTraP2, band interpolation and Boltzmann transport, 2 runs (6 atoms, 5 bands): 89 s (4,065 irreducible k-points) and 11 min (10,920 irreducible k-points) on 32 vCPUs (AMD EPYC).", "Together these used 9.3 vCPU-hours."]}}